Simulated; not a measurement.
{"formula": "SmRh2", "space_group": "Fd-3m", "property": "relaxed structure and ground state", "method": {"name": "LAK", "program": "VASP 6.6.1", "in_general": "The crystal is relaxed with density functional theory in VASP, a plane-wave PAW code, using LAK, a meta-GGA functional, with spin. DFT starts from a learned potential's guess (PET-MAD or PET-OMat) where that lies near the starting structure, and from the starting structure too where the guess goes far. A few collinear magnetic orders are tried wherever a moment survives, and the relaxation keeps the starting symmetry unless such an order lowers it. All this is at 0 K, for perfectly ordered crystals, without zero-point energy, spin–orbit coupling, a Hubbard U or long-range dispersion forces. VASP gives the energies, forces and stresses, and our own optimiser moves the atoms and the cell, with the stress corrected for the finite cutoff.", "caveats": ["Holding 4f in the core can leave false steps in formation energy against La and Lu, which keep it in the valence. We haven't measured them in LAK. A frozen 4f shell overstates the lanthanides' contraction. In our r²SCAN tests against measured cells, insulators' volumes were typically 2% too large with Pr or Nd and 1 to 2% too small with Dy to Tm, against 0.5% too large with Y, La or Lu.", "Our PAW files hold the 4f electrons of Sm in the core, as those of a trivalent ion, so its 4f moments and levels are left out unless a method treats that shell by name."]}, "notes": ["Sm is calculated as trivalent, with its 4f electrons held in the core, so their moment and levels are left out.", "Holding 4f in the core can leave false steps in formation energy against La and Lu, which keep it in the valence. We haven't measured them in LAK. A frozen 4f shell overstates the lanthanides' contraction. In our r²SCAN tests against measured cells, insulators' volumes were typically 2% too large with Pr or Nd and 1 to 2% too small with Dy to Tm, against 0.5% too large with Y, La or Lu."], "structure": {"origin_choice": 2, "cell": {"a": 7.695}, "sites": [["Sm", "8a", 0.125, 0.125, 0.125], ["Rh", "16d", 0.5, 0.5, 0.5]], "relaxed_in": "LAK", "starting_structure": "a measured one from the Crystallography Open Database", "before_relaxation": {"space_group": "Fd-3m", "origin_choice": 2, "cell": {"a": 7.54}, "sites": [["Sm", "8a", 0.125, 0.125, 0.125], ["Rh", "16d", 0.5, 0.5, 0.5]]}}, "values": {"volume_Å3_per_atom": 18.98, "density_g_per_cm3": 10.38, "formation_energy_eV_per_atom": -0.699, "band_gap_eV": 0.0, "magnetic_order_without_4f_moments": "none"}, "measured": ["Measured at an unlisted temperature: a = 7.540 Å (Zeitschrift für Metallkunde 64, 197, 1973; COD 1538084). The relaxed volume is 6.3% larger."], "notes_on_the_results": {"notes": ["Relaxed SmRh₂: space group Fd-3m, 6 atoms in the primitive cell, 18.98 Å³ per atom, 10.38 g/cm³", "Neighbours: Sm has 12 Rh at 3.19 Å and 4 Sm at 3.33 Å. Rh has 6 Rh at 2.72 Å and 6 Sm at 3.19 Å [icosahedron].", "Formation energy: −0.699 eV per atom, from rhombohedral Sm (space group R-3m, with weak antiferromagnetic 5d moments in LAK) and fcc Rh (space group Fm-3m).", "Magnetism: no moments. No lower state came from starting with parallel spins. Sm's 4f moment is left out, since its 4f electrons are held in the core.", "Band gap (LAK): none, so it is a metal. The density of states at the Fermi level, averaged over about 0.1 eV, is 0.50 per eV per atom."]}, "run_times": {"this_calculation": ["The learned potential PET-OMat, first guess at the structure, which DFT may not use (6 atoms): 7 s on 4 vCPUs (AMD EPYC).", "VASP, LAK single point, 4 runs (6 atoms): from 32 s (6×6×6 k-mesh, light settings) to 2.2 min (6×6×6 k-mesh, spin-polarised, light settings) on 4 vCPUs (AMD EPYC), summing to 5.2 min.", "The learned potential PET-OMat, finite-difference Hessian to precondition DFT's relaxation (6 atoms): 11 s on 4 vCPUs (AMD EPYC).", "VASP, LAK relaxation (6 atoms, 6×6×6 k-mesh, 4 steps): 4.5 min on 4 vCPUs (AMD EPYC).", "VASP, LAK single point with band energies (6 atoms, 7×7×7 k-mesh, bands at 45 k-points): 3.4 min on 4 vCPUs (AMD EPYC).", "Together these used 53 vCPU-minutes."]}}